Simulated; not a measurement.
{"formula": "Ba3In(BO3)3", "space_group": "R-3", "property": "elastic stiffness", "method": {"name": "r²SCAN, from the stresses under strains of about 1% with the atoms relaxed, at 0 K", "program": "dft", "known_error": "In our tests of r²SCAN on semiconductors and insulators without moments, the bulk modulus was typically 6% from the measured one (167 crystals), and the shear modulus 4%, mostly too high (57)."}, "notes": ["The constants are the independent ones, in Voigt's notation, with x along a and y in the plane of a and b.", "The first three moduli are a polycrystal's, as Hill's means of Reuss's and Voigt's bounds, and they give the sound speeds and the Debye temperature. The hydrostatic bulk modulus is a single crystal's, in the limit of zero pressure. The minimum conductivity is Cahill's estimate of what vibrations alone would carry in the same solid fully disordered, at high temperature, and isn't the crystal's.", "An elastically stable crystal can still have unstable vibrations.", "The remaining notes are on the crystal's structure and ground state.", "The gap in r²SCAN is typically 20 to 30% too narrow, by our tests."], "values": {"bulk_modulus_GPa": 87.0, "shear_modulus_GPa": 41.0, "young_modulus_GPa": 106, "poisson_ratio": 0.3, "elastically_stable": true, "elastic_constants_GPa": {"C11": 127, "C12": 52.0, "C13": 64.7, "C33": 181, "C44": 45.0, "C14": -0.9, "C15": 10.3}, "density_g_per_cm3": 5.27, "hydrostatic_bulk_modulus_GPa": 85.3, "bulk_modulus_bounds_GPa": [85.3, 88.7], "shear_modulus_bounds_GPa": [39.6, 42.5], "universal_anisotropy_index": 0.41, "bulk_over_shear_modulus": 2.12, "young_moduli_along_x_y_z_GPa": [92.0, 92.0, 135], "linear_compressibilities_along_x_y_z_per_TPa": [4.84, 4.84, 2.06], "longitudinal_sound_speed_km_per_s": 5.19, "transverse_sound_speed_km_per_s": 2.79, "mean_sound_speed_km_per_s": 3.12, "debye_temperature_K": 386, "minimum_lattice_thermal_conductivity_W_per_m_K": 1.0}, "structure": {"cell": {"a": 12.781, "c": 9.401}, "sites": [["Ba", "18f", 0.0388, 0.4701, 0.3055], ["In", "3a", 0, 0, 0], ["In", "3b", 0, 0, 0.5], ["B", "18f", 0.0553, 0.1864, 0.235], ["O", "18f", 0.0114, 0.2579, 0.1866], ["O", "18f", 0.032, 0.8834, 0.1451], ["O", "18f", 0.0496, 0.1621, 0.3799]], "relaxed_in": "r²SCAN", "starting_structure": "a calculated one from the Materials Project"}, "ground_state": {"method": "r²SCAN", "program": "dft", "energy_above_hull_meV_per_atom": 0, "magnetic_order": "none"}, "run_times": {"this_property": ["r²SCAN relaxation in a fixed cell for the elastic constants, 5 runs (32 atoms, 54 k-points): from 14 s (3 steps) to 69 s (4 steps) on 16 vCPUs, summing to 3.2 min."]}}